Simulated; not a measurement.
{"formula": "NbIrSe4", "space_group": "Cm", "property": "spin–orbit splittings at the band edges", "method": {"name": "r²SCAN with spin–orbit coupling", "program": "dft", "known_error": "In our tests on 11 semiconductors with no atom heavier than tellurium, r²SCAN's split-off energies were typically 5% under the measured ones (in Carrier and Wei, arXiv:cond-mat/0403409), while its gaps are usually too narrow, and its spin splittings have had only one test against measurement (Sakano et al., arXiv:1205.3005)."}, "notes": ["The bands, and so the gap, were made self-consistent with spin–orbit coupling, with no atom moved.", "Coordinates of k are in the reciprocal axes of the conventional cell."], "caution": "Some of these results are doubtful; see the notes after them.", "values": {"r²SCAN_gap_without_the_coupling_eV": 0.37, "r²SCAN_gap_with_the_coupling_eV": 0.28, "valence_top_at": "near k = (0.12, 0.07, −0.11)", "conduction_bottom_at": "near k = (0.04, 0, −0.48)", "valence_spin_splitting_meV": 130, "conduction_spin_splitting_meV": 4, "conduction_spin_splitting_coefficient_α_eV_Å": 0.23}, "structure": {"cell": {"a": 13.208, "b": 3.598, "c": 5.873, "beta": 109.68}, "sites": [["Ir", "2a", 0, 0, 0], ["Nb", "2a", 0.49, 0, 0.5967], ["Se", "2a", 0.1034, 0, 0.4494], ["Se", "2a", 0.3927, 0, 0.1084], ["Se", "2a", 0.6344, 0, 0.9905], ["Se", "2a", 0.8526, 0, 0.5953]], "relaxed_in": "r²SCAN+rVV10", "starting_structure": "a calculated one from the Alexandria database"}, "ground_state": {"method": "r²SCAN+rVV10", "program": "dft", "energy_above_hull_meV_per_atom": 10, "magnetic_order": "none"}, "notes_on_the_results": {"notes": ["In so narrow a gap the coupling may have inverted the bands, which this calculation doesn't check.", "r²SCAN's gap with the coupling, 0.28 eV, is well under HSE06's with spin–orbit coupling, 0.58, which can make the spin splittings many times too large.", "Without the coupling, neither edge is a threefold level that lies clear of the other bands, so no split-off energy is given.", "Spins at the valence edge: the band's two branches lie 126 meV apart. The edge lies 0.169 Å⁻¹ from Γ, where time reversal makes them meet, and 77 meV higher than the band there. The mean of the two branches is higher at the edge too, and without the coupling the edge already lies 0.22 Å⁻¹ from Γ. So it has been moved by something besides the splitting, and no linear coefficient describes it. Close to Γ the band's branches part by 2αk, with α of 1.40 eV Å along [0 1 0], 0.32 along [1 0 1], and next to nothing at right angles to both, which doesn't count as the edge's.", "Spins at the conduction edge: the band's two branches lie 4.1 meV apart. The edge lies 0.037 Å⁻¹ from the zone-boundary point k = (0, 0, 0.5), where time reversal makes them meet, and 1.3 meV lower than the band there. Near that point they part by 2αk, with a linear coefficient α of 0.23 eV Å along [0 1 0], 0.08 roughly along [0 0 1], and next to nothing at right angles to both. The edge's offset is partly in a direction with less splitting, and parts the levels only as 0.009 Å⁻¹ would at the largest α. The spins mix Rashba's pattern with Dresselhaus's. Their component along any one axis makes up at most 89% of their squared length, with each direction of k weighted by its splitting squared. Rashba's pattern makes up 81% of the spins' squared length, with the same weights.", "The remaining notes are on the crystal's structure and ground state.", "The crystal lies 10 meV per atom above another structure of this formula, one built by analogy with a form of NbIrTe₄, in space group Pmn2_1.", "In r²SCAN+rVV10, a gap as narrow as this crystal's is often half the real one, or less."]}, "run_times": {"this_property": ["r²SCAN single point, 2 runs (6 atoms): 8 s (80 k-points) and 14 s (336 k-points) on 4 vCPUs (AMD EPYC).", "r²SCAN single point with band energies (6 atoms, 200 k-points, bands at 284 k-points): 11 s on 16 vCPUs (AMD EPYC).", "r²SCAN single point with band energies, 2 runs (6 atoms, 200 k-points): 12 s (bands at 11 k-points) and 16 s (bands at 50 k-points) on 4 vCPUs (AMD EPYC).", "r²SCAN+SOC single point with band energies (6 atoms, 135 k-points, with a search for the band edges over many further k-points): 24 s on 16 vCPUs (AMD EPYC).", "Together these used 13 vCPU-minutes."]}}